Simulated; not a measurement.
{"formula": "BiTeCl", "space_group": "P6_3mc", "property": "relaxed structure and ground state", "method": {"name": "PBE0", "program": "dft", "in_general": "The crystal is relaxed with density functional theory in a plane-wave PAW code, using PBE0, a hybrid functional with a quarter of exact exchange, with spin. DFT starts from a learned potential's guess (PET-MAD or PET-OMat) where that lies near the starting structure, and from the starting structure too where the guess goes far. A few collinear magnetic orders are tried wherever a moment survives, and the relaxation keeps the starting symmetry unless such an order lowers it. All this is at 0 K, for perfectly ordered crystals, without zero-point energy, spin–orbit coupling, a Hubbard U or long-range dispersion forces. Here r²SCAN relaxes each crystal first and searches its magnetic orders. PBE0 then relaxes it again on a coarser k-mesh, and its energy is corrected to the usual mesh by the change that r²SCAN shows between the two. In HSE06, where we tested it, that leaves an error of about 2 meV per atom in an insulator, and up to 20 in a metal. Where both functionals give a crystal no moments and a gap of over 0.15 eV, and r²SCAN shows that the coarser mesh displaces its structure, that is corrected in the same way.", "caveats": ["Here k is in the reciprocal axes of the conventional cell. PBE0 is meant for wide gaps. In our tests, those that it put under 5 eV were 0.5 eV too wide on average, though ZnO's and AgCl's were a little too narrow.", "Spin–orbit coupling, which is left out, may narrow this gap. In our tests on 266 insulators with bismuth, pooled over methods from PBE and r²SCAN to hybrids and G₀W₀, it took 0.45 eV off the gap in the median, and up to 1.7."]}, "structure": {"cell": {"a": 4.276, "c": 13.688}, "sites": [["Bi", "2b", "1/3", "2/3", 0], ["Te", "2b", "1/3", "2/3", 0.3739], ["Cl", "2a", 0, 0, 0.1199]], "relaxed_in": "PBE0", "starting_structure": "a calculated one from the Materials Project", "before_relaxation": {"space_group": "P6_3mc", "cell": {"a": 4.284, "c": 13.09}, "sites": [["Bi", "2b", "1/3", "2/3", 0], ["Te", "2b", "1/3", "2/3", 0.3668], ["Cl", "2a", 0, 0, 0.126]]}}, "values": {"volume_Å3_per_atom": 36.12, "density_g_per_cm3": 5.7, "formation_energy_eV_per_atom": -0.638, "band_gap_eV": 2.66, "least_direct_gap_eV": 2.8, "magnetic_order": "none"}, "notes_on_the_results": {"notes": ["Relaxed BiTeCl: space group P6_3mc, 6 atoms in the primitive cell, 36.12 Å³ per atom, 5.70 g/cm³", "Neighbours: Bi has 3 Cl at 2.96 Å and 3 Te at 3.01 Å. Te has 3 Bi at 3.01 Å. Cl has 3 Bi at 2.96 Å.", "The strongest bonds, judged by their lengths, form layers, and the shortest contact between those is Te–Cl at 4.26 Å.", "Formation energy: −0.638 eV per atom, from rhombohedral Bi (space group R-3m), trigonal Te (space group P3_121) and Cl₂ molecules.", "Magnetism: no moments.", "r²SCAN had relaxed the crystal to 34.75 Å³ per atom.", "Band gap (PBE0): 2.66 eV, indirect, from a point near k = (0.06, 0.05, 0) to Γ. At their nearest, the two edges' k-points lie 0.17 Å⁻¹ apart. The least direct gap is 2.80 eV, at Γ. Spin–orbit coupling, which is left out, may narrow this gap. In our tests on 266 insulators with bismuth, pooled over methods from PBE and r²SCAN to hybrids and G₀W₀, it took 0.45 eV off the gap in the median, and up to 1.7. On this structure r²SCAN's gap is 1.75 eV, and its least direct gap is 1.86 eV. Here k is in the reciprocal axes of the conventional cell. PBE0 is meant for wide gaps. In our tests, those that it put under 5 eV were 0.5 eV too wide on average, though ZnO's and AgCl's were a little too narrow."]}, "run_times": {"this_calculation": ["r²SCAN single point, 3 runs (6 atoms): from 4 s (50 k-points) to 8 s (54 k-points, spin-polarised) on 4 vCPUs (AMD EPYC), summing to 18 s.", "r²SCAN relaxation, 2 runs (6 atoms): 12 s (54 k-points, 7 steps) and 16 s (243 k-points, 4 steps) on 4 vCPUs (AMD EPYC).", "PBE0 relaxation (6 atoms, 50 k-points, 8 steps): 35 s on 16 vCPUs (AMD EPYC).", "r²SCAN single point with band energies, 3 runs (6 atoms, 54 k-points): from 7 s (bands at 47 k-points) to 17 s (bands at 13 k-points) on 4 vCPUs (AMD EPYC), summing to 37 s.", "PBE0 single point with band energies (6 atoms, 54 k-points, bands at 1 k-point): 49 s on 16 vCPUs (Intel Xeon).", "Together these used 28 vCPU-minutes."]}}